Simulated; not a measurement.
{"title": "Diffusion of Ir through MoP, by Mo vacancies", "series": ["Guests in MoP, on the Mo site", "Ir in conducting borides, oxides and phosphides, on a metal's site"], "method": "Plane-wave PAW DFT in our DFT code, in a neutral periodic cell of the ideal crystal, of fixed size, at 0 K, with no zero-point energy or spin–orbit coupling. The learned potentials PET-MAD-S 1.6 and PET-OMat-S 1.0 proposed starting structures, and give none of the values. r²SCAN relaxed them with quicker settings: a 2×2×2 k-mesh, a smearing of 0.2 eV, coarser grids, larger cores for a host's late metals, and plane waves that fade out around 390 eV. r²SCAN's energies are single points at those structures, on a 5×5×5 mesh (interpolated from a coarser one) with that cutoff at 570 eV and a search for lower electronic and magnetic states, and are extrapolated from a smearing of 0.1 eV to none. PBEsol, RPBE and optB86b-vdW gave single points on the coarse mesh, with spin only where r²SCAN has moments and with those structures stretched to each one's own lattice, and take r²SCAN's correction for the mesh.", "search": "As the barrier was high, each potential led a search of its own. In the one that is kept, the potential found 12 forms and tried 117 paths between them. Over both, r²SCAN made 30 relaxations, screened the saddles that could matter by single points, and made 21 climbing-image elastic bands, from bent starts. No saddle's vibrations were calculated. The search allows one vacancy, within 5.8 Å of the guest, and at most one host atom on a wrong site, so it leaves out clusters of vacancies. This is diffusion through the perfect lattice, while in a real film grain boundaries are often much faster.", "definitions": "The migration barrier is the highest saddle of the lowest path found on which the guest can travel without end, over the defect's lowest form. The pair has to travel as a whole, so the vacancy must also get round the guest, or leave it and come back. A binding energy is positive where the two attract. The activation energies are the highest saddle over the lone guest on its site, with and without the cost of making the vacancy, and hold at low temperature while few guests are paired. But where a vacancy costs less than the binding energy, most guests on these sites are paired in equilibrium, so the one with equilibrium vacancies counts from the pair, and equals the migration barrier. Clusters aren't allowed for. A guest that prefers another sort of site has to pay that difference too. A removed host atom goes to a reservoir at either of two limits. Each is where the host meets that pure element (body-centred cubic Mo; black P) or, if that comes first, where the other element's vacancies cost nothing. Each method has its own limits, which are named as in r²SCAN. These are outer bounds, which ignore antisites, the host's other compounds and any that the guest would form. A relaxation volume is by how much the defect would swell the crystal at a fixed shape (which the bulk modulus also assumes), and directions are on the conventional cell's three axes.", "known_errors": "Against measurements, the main method's activation energies with equilibrium vacancies, taken at a pure element's chemical potential or midway between the two and not at these records' narrower limits, were 51% off on average (2.25 eV, and at worst 101% too high, for Mo in MoSi₂) for 10 cases in TiC, ZrC, NbC, NiAl, MoSi₂, TiSi₂, CoSi₂ and TiN, and 9 were too high. That misses our mark for the values. The other functionals erred alike. The cell's size and the search's limits explain a part. The rest, which wasn't tested, is probably that real samples are off stoichiometry, and diffuse by clusters of defects or along boundaries. So diffusion in a real film may be many decades faster. The barrier wasn't checked apart from the other terms. In tests, a final mesh 1.6 times as dense moved 9 barriers by 0.01 eV on average (0.4% of their size, and 0.03 eV at most), and 21 vacancies' formation energies by 0.03 eV on average (1.4% of their size, and 0.13 eV at most). Cells of twice the size moved 14 barriers by 0.09 eV on average (3.0% of their size, and 0.39 eV at most), and 12 vacancies' formation energies by 0.07 eV on average (2.3% of their size, and 0.29 eV at most). VASP in our DFT code's place moved 7 barriers by 0.01 eV on average (0.3% of their size, and 0.02 eV at most), and 4 vacancies' formation energies by 0.01 eV on average (0.3% of their size, and 0.02 eV at most). The search can miss a lower path or form. Of 53 routes that a test searched again, twice as hard and with other potentials, 4 ended with a saddle or a resting form over 0.1 eV lower, and 2 with one that much higher, by up to 23% of the barrier. Binding energies are less sure in proportion. The denser mesh moved 7 of them by 0.03 eV on average (9% of their size, and 0.06 eV at most), and the larger cells moved 10 by 0.04 eV (10%, and 0.14 eV at most).", "host": {"name": "MoP", "structure": "WC type", "space_group": "P-6m2 (187)", "r²SCAN lattice constants, Å": [3.236, 3.236, 3.181], "r²SCAN bulk modulus, GPa": 233, "supercell": "128 sites, at least 12.73 Å from their images", "formation energy, eV per atom": {"r²SCAN": -0.71, "PBEsol": -0.76, "RPBE": -0.63, "optB86b-vdW": -0.69}, "r²SCAN mean Bader charges, e": {"Mo": 0.81, "P": -0.81}, "r²SCAN chemical potentials, in eV from the pure elements'": {"Mo-rich": {"Mo": 0.0, "P": -1.41}, "P-rich": {"Mo": -1.41, "P": 0.0}}}, "values": {"migration barrier, eV": {"r²SCAN": 3.95, "PBEsol": 4.05, "RPBE": 3.74, "optB86b-vdW": 3.87}, "vacancy's formation energy, eV": {"against pure Mo": {"r²SCAN": 2.31, "PBEsol": 2.41, "RPBE": 2.08, "optB86b-vdW": 2.24}, "Mo-rich": {"r²SCAN": 2.31, "PBEsol": 2.41, "RPBE": 2.08, "optB86b-vdW": 2.24}, "P-rich": {"r²SCAN": 0.9, "PBEsol": 0.88, "RPBE": 0.82, "optB86b-vdW": 0.87}}, "activation energy with equilibrium vacancies, eV": {"Mo-rich": {"r²SCAN": 5.94, "PBEsol": 6.15, "RPBE": 5.51, "optB86b-vdW": 5.81}, "P-rich": {"r²SCAN": 4.53, "PBEsol": 4.63, "RPBE": 4.25, "optB86b-vdW": 4.43}}, "binding energy of the lowest pair, eV": {"r²SCAN": 0.32, "PBEsol": 0.31, "RPBE": 0.3, "optB86b-vdW": 0.3}, "activation energy at a fixed concentration of vacancies, eV": {"r²SCAN": 3.63, "PBEsol": 3.74, "RPBE": 3.43, "optB86b-vdW": 3.57}, "r²SCAN binding energy of a pair 5.6 Å apart, partly with the quicker settings, eV": 0.06, "the path's highest hop that moves the guest": {"in which": "the guest moves 3.21 Å", "its top over the lowest pair, eV": {"r²SCAN": 1.75, "PBEsol": 1.68, "RPBE": 1.56, "optB86b-vdW": 1.6}}, "directions": "That barrier is for travel within the (0 0 1) plane or any equivalent. A vacancy that goes further than 5.8 Å from the guest wasn't tried, and might open more directions at that barrier.", "migration barrier in all three dimensions (an upper bound), eV": {"r²SCAN": 5.48, "PBEsol": 5.78, "RPBE": 5.19, "optB86b-vdW": 5.53}, "agreement": "r²SCAN, PBEsol, RPBE and optB86b-vdW put the migration barrier from 3.74 to 4.05 eV, a spread of 8% of r²SCAN's value."}, "rates": {"about": "Each is log₁₀ of a rate in s⁻¹, as ν exp(−E/kT) with that functional's energy. ν is 4.3 THz, the frequency in a sine-shaped well of the limiting hop's r²SCAN height, length and mass. That leaves out the entropy and the number of equivalent hops, which can add two or more decades, and an error of 0.1 eV is 0.75 decades at 400 °C.", "one pair's passages over the highest saddle": {"100 °C": {"r²SCAN": -40.7, "PBEsol": -42.1, "RPBE": -37.8, "optB86b-vdW": -39.7}, "400 °C": {"r²SCAN": -16.9, "PBEsol": -17.7, "RPBE": -15.3, "optB86b-vdW": -16.4}, "800 °C": {"r²SCAN": -5.9, "PBEsol": -6.4, "RPBE": -4.9, "optB86b-vdW": -5.5}}}, "the lowest form, in r²SCAN": {"form": "The guest is on a site of Mo, 0.02 Å from its centre. Empty site: Mo (3.2 Å from the guest).", "guest's nearest atoms' distances, Å": {"P": [2.48, 2.48, 2.48, 2.48, 2.48, 2.48], "Mo": [3.13, 3.13, 3.21]}, "guest's Bader charge, e": -0.26, "guest's Bader volume, Å³": 17.7, "guest's moment, μB": 0.0, "relaxation volume, Å³": -3.3, "atoms around the guest (x y z from it, Å)": "P 0.00 1.90 1.59; P 0.00 1.90 -1.59; P -1.66 -0.93 -1.60; P -1.66 -0.93 1.60; P 1.68 -0.92 1.58; P 1.68 -0.92 -1.58; Mo -0.01 0.01 3.13; Mo -0.01 0.01 -3.13; Mo 1.61 -2.78 0.00; Mo -1.65 -2.79 0.00; Mo 1.61 2.82 0.00; Mo -1.64 2.82 0.00; Mo -3.28 0.02 0.00"}, "the highest saddle, in r²SCAN": {"on a hop in which": "an atom of Mo moves 3.21 Å", "that atom's nearest atoms' distances, Å": {"P": [2.27, 2.27, 2.6, 2.6, 2.86, 2.86], "Mo": [2.67]}, "guest's nearest atoms' distances, Å": {"P": [2.45, 2.45, 2.46, 2.46, 2.54, 2.54], "Mo": [3.16, 3.16]}, "guest's Bader charge, e": -0.26, "guest's Bader volume, Å³": 17.8, "guest's moment, μB": -0.04, "relaxation volume, Å³": 4.0, "atoms around the guest (x y z from it, Å)": "P -1.56 -1.00 1.61; P -1.56 -1.00 -1.61; P 0.09 1.86 1.61; P 0.09 1.85 -1.61; P 1.61 -0.87 1.76; P 1.61 -0.87 -1.76; Mo -3.16 -0.05 0.00; Mo -1.54 2.76 0.00; Mo 0.02 -0.01 3.21; Mo 0.02 -0.01 -3.21; Mo -1.52 -2.85 0.00; Mo 2.64 -1.86 0.00; Mo 1.72 2.75 0.00"}, "path": {"about": "Energies here are r²SCAN's with the quicker settings, over form A, which is the lowest with the final ones. These hops can be repeated without end, and each round advances the guest by 2.8 Å along [1 -1 0] on average.", "forms": {"A": {"energy, eV": 0.0, "form": "The guest is on a site of Mo, 0.02 Å from its centre. Empty site: Mo (3.2 Å from the guest)."}, "B": {"energy, eV": 3.37, "form": "The guest is on a site of Mo, 0.37 Å from its centre. Empty or shared sites: Mo (3.6 Å from the guest), Mo (3.6 Å from the guest). An atom of Mo (2.7 Å from the guest) lies off the sites, 2.31 Å from an atom of P."}}, "hops": [{"from": "A", "to": "B", "in which": "an atom of Mo moves 1.68 Å", "top, eV": 3.77}, {"from": "B", "to": "A", "in which": "an atom of Mo moves 1.68 Å", "top, eV": 3.77}, {"from": "A", "to": "A", "in which": "an atom of Mo moves 3.21 Å", "top, eV": 3.85}, {"from": "A", "to": "A", "in which": "the guest moves 3.21 Å", "top, eV": 1.78}]}, "run_times": ["r²SCAN relaxation of the perfect supercell, in our DFT code (128 atoms): 72 s on 16 vCPUs (AMD EPYC).", "r²SCAN single points at the full cutoff, on the fine mesh with a search for lower electronic states, and on the coarse mesh, in our DFT code, 9 runs (127 to 128 atoms): 37 to 119 s each on one H100.", "single points in PBEsol, RPBE, optB86b-vdW, in our DFT code, 4 runs (127 to 128 atoms): 11 to 132 s each on one H100.", "relaxations of a reference crystal or molecule in each functional, in our DFT code, 8 runs (1 to 8 atoms): 8 to 364 s each on 8 vCPUs (AMD EPYC, AMD EPYC 9755, Intel Xeon, Intel Xeon Platinum 8488C).", "a search for forms and paths with the learned potential PET-OMat-S 1.0, which only proposes structures (127 atoms): 796 s on 8 vCPUs (Intel Xeon).", "a stretch of the search for the lowest path, which is many r²SCAN relaxations and elastic bands, in our DFT code, 2 runs (127 atoms): 496 to 744 s each on one H100.", "a search for forms and paths with the learned potential PET-MAD-S 1.6, which only proposes structures (127 atoms): 1,393 s on 8 vCPUs (Intel Xeon).", "a search for single sites' forms with the learned potential PET-OMat-S 1.0, which only proposes structures, 2 runs (127 to 128 atoms): 64 to 412 s each on 4 vCPUs (AMD EPYC).", "r²SCAN relaxations of one site, in our DFT code, 2 runs (127 to 128 atoms): 73 to 319 s each on 8 vCPUs (AMD EPYC, AMD EPYC 9755)."]}